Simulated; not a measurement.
{"formula": "Sc5Pt2Sb", "space_group": "I4/mcm", "property": "orbital make-up of the electronic states", "method": {"name": "r²SCAN, with Löwdin's projections of the states", "program": "our DFT code", "known_error": "In our tests on 61 crystals, our DFT code and VASP agreed within 0.05 eV on a centre and 1 point on a share nine times in ten, but another choice of orbitals often changes a share by 10 to 60% of itself, and typically moves a centre by 0.1 eV, or by 0.3 for an early metal's d and 0.7 for a metal's p."}, "notes": ["Our DFT code projects the states on free atoms' orbitals, made orthogonal by Löwdin's method, and our own script averages over energy, so counts and shares are approximate.", "A shell's centre is the mean energy of the middle 80% of its filled states, over all its element's atoms, and its marks are the means around their 10% and 90% points. Its count includes its share of the bonds, so a formally empty shell has one too.", "Energies are from the Fermi level, and states are counted down to −12 eV, or −17 for Sc 3d, Sb 5s and Sb 5p. A shell may have gaps between its marks, so its centre is a mean and needn't be a level. Weight in a distant band can pull a mark far out, and the centre too.", "Densities of states are of both spins, and are converged to about 5%, except beside narrow peaks and in dips. Those at the Fermi level are averaged over about 0.1 eV, so beside a steep edge they take in its tail.", "The rest of the states lies in shells that aren't named, such as most elements' outer s, or in no orbital, as between the atoms. Most metals' empty p shells aren't projected on, so their neighbours' counts and shares take in part of that weight.", "The d shell of Sc is wide enough to take in part of the neighbours' states, so its weight in the filled states and at the Fermi level can be too high.", "These states are calculated without spin–orbit coupling, which would split Pt 5d and Sb 5p."], "structure": {"cell": {"a": 7.233, "c": 12.905}, "sites": [["Sc", "4c", 0, 0, 0], ["Sc", "16l", 0.155, 0.655, 0.1413], ["Pt", "8h", 0.3596, 0.8596, 0], ["Sb", "4a", 0, 0, 0.25]], "relaxed_in": "r²SCAN", "starting_structure": "a calculated one, made by putting other elements into a structure from the Materials Project or the Crystallography Open Database and relaxing it with the learned potential PET-OMat"}, "values": {"filled_shells": {"Sc 3d": {"electrons_per_atom": 1.8, "centre_eV": -1.99, "lower_mark_eV": -4.7, "upper_mark_eV": -0.2}, "Pt 5d": {"electrons_per_atom": 9.0, "centre_eV": -3.94, "lower_mark_eV": -4.8, "upper_mark_eV": -2.8}, "Sb 5s": {"electrons_per_atom": 1.6, "centre_eV": -10.14, "lower_mark_eV": -10.3, "upper_mark_eV": -7.9}, "Sb 5p": {"electrons_per_atom": 4.1, "centre_eV": -3.36, "lower_mark_eV": -4.8, "upper_mark_eV": -1.8}}, "states_at_the_fermi_level_per_eV_per_atom": 0.65, "mean_states_per_eV_per_atom_in_ranges_from_the_fermi_level": {"−1.5 to 0 eV": 0.64, "−0.3 to 0 eV": 0.81, "0 to 0.3 eV": 0.95, "0 to 1.5 eV": 1.12}, "shares_at_the_fermi_level_percent": {"Sc 3d": 77, "Pt 5d": 4, "Sb 5p": 2, "the rest": 17}, "states_at_the_fermi_level_per_eV_per_atom_of_its_element": {"Sc 3d": 0.8, "Pt 5d": 0.092, "Sb 5s": 0.009, "Sb 5p": 0.09}}, "ground_state": {"method": "r²SCAN", "program": "our DFT code", "energy_above_hull_meV_per_atom": 24, "magnetic_order": "none"}, "notes_on_the_results": {"notes": ["Within 1.5 eV of the Fermi level the density of states, per eV and atom and averaged over about 0.1 eV, is highest (1.49) at +0.55 eV. Within 1.5 eV of the Fermi level it is lowest (0.22) at the lower end of that range."]}, "run_times": {"this_property": ["Our DFT code, r²SCAN single point with density of states (16 atoms, 6×6×6 k-mesh, 11×11×11 k-mesh for the density of states): 50 s on 16 vCPUs (Intel Xeon)."]}}